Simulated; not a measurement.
{"formula": "Sc3Bi2Sb", "space_group": "Immm", "property": "optical response and colour of a metal", "method": {"name": "r²SCAN+rVV10", "program": "dft", "known_error": "In our tests on 21 metals, its reflectance near 633 nm missed the measured one by 4 percentage points in the median, but by 19 to 28 in copper, TiN and AuAl₂, and in an earlier test by 38 in VN."}, "notes": ["The spectrum is that of independent particles, without local fields or spin–orbit coupling. The free electrons' damping isn't calculated, but taken as 0.1 eV. The transitions between bands are smeared by 0.1 eV, and their lifetimes, which would smooth peaks and dips, are left out.", "A reflectance is a flat surface's at normal incidence, and the colour is that of its mirror reflection in daylight. They and ε are means over polarisations. The film is free-standing and has that mean ε, and the sunlight is AM1.5G. The sphere is far smaller than the wavelength, and a value for a range is a mean over photon energy.", "The lowest plasmon is taken as the first energy at which ε₁ rises through zero with an ε₂ under 2, or under 5 if that zero is sharp. The strongest peak of energy loss can lie far higher. Over 8 eV ε₁ often grazes zero, so the plasmon can be many eV wide, and another zero could have counted. Its energy hasn't been tested against measurement."], "values": {"unscreened_plasma_energy_of_free_electrons_eV": 2.61, "polarisation_of_plasmon_and_onset": "none, as they are those of the mean ε", "lowest_plasmon_eV": 15.47, "interband_onset_eV": null, "reflectance_percent": {"450 nm": 47, "550 nm": 46, "633 nm": 46, "650 nm": 46}, "permittivity_at_633_nm": {"ε1": 8.8, "ε2": 17}, "interband_ε2": {"0.5 eV": 6.6, "0.75 eV": 5.9, "1 eV": 14, "1.25 eV": 17, "1.5 eV": 18, "2 eV": 17, "3 eV": 15, "5 eV": 8.1}, "colour_CIELAB": {"L*": 73, "a*": 1, "b*": -1, "C*": 1}, "sunlight_absorbed_by_an_opaque_piece_percent": 54, "daylight_through_a_10_nm_film_percent": 26, "width_of_hyperbolic_range_eV": 0.0, "absorption_of_a_small_sphere_in_water_um2_per_um3": {"400 to 700 nm": 12, "700 to 1350 nm": 4.0}, "mean_interband_ε2_from_800_to_2500_nm": 12}, "structure": {"cell": {"a": 4.199, "b": 5.943, "c": 12.611}, "sites": [["Sc", "2a", 0, 0, 0], ["Sc", "4i", 0, 0, 0.3375], ["Bi", "4j", 0.5, 0, 0.1679], ["Sb", "2d", 0.5, 0, 0.5]], "relaxed_in": "r²SCAN+rVV10", "starting_structure": "a calculated one from the Alexandria database"}, "ground_state": {"method": "r²SCAN+rVV10", "program": "dft", "energy_above_hull_meV_per_atom": 8, "magnetic_order": "none"}, "notes_on_the_results": {"notes": ["The mean ε₁ first rises through zero at 0.56 eV, but with an ε₂ of 8.4 that is too damped to count as a plasmon. The lowest zero that is sharp, or has little loss, is the plasmon at 15.47 eV.", "Up to 8 eV, the mean ε₂ of the transitions between bands has local peaks of 18 at 1.6 eV, 10 at 5.7 eV and 6.4 at 7.0 eV. It is already over 1 at 0.3 eV, the lowest energy that is looked at, so no onset is given. A clear window, in which it stays under 1 just above the plasmon, is looked for only where the plasmon lies under 5 eV.", "Between 0.5 and 5 eV, a small sphere of it in water absorbs with its most prominent peak at 0.56 eV, where its cross-section for each volume is 6.2 μm² per μm³ and ε is −0.57 + 8.4i for the polarisation that absorbs most. By 5 eV that cross-section has risen further, to 60. The sphere's plasmon needs ε₁ near −3.5 and a small ε₂."]}, "run_times": {"this_property": ["r²SCAN+rVV10 single point with independent-particle optics (6 atoms, 432 k-points, 100 bands, k·p interpolation between the k-points): 68 s on 4 vCPUs (AMD EPYC)."]}}